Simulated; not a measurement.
{"formula": "SrY2O4", "space_group": "Cmcm", "property": "relaxed structure and formation energy", "method": {"name": "r²SCAN", "program": "dft", "known_error": "On oxides and halides in our tests, it missed measured formation enthalpies by 0.07 eV per atom and volumes by 1% on average. Its competing phases and elements may have used any of our builds. Put on one zero, their energies agreed within 0.13 meV per atom in nine of ten, but about one magnetic run in fifty ended in another state."}, "notes": ["A learned potential took the relaxation's first steps, and DFT finished it. No distortion of lower symmetry was looked for, except any that an order of spins or orbitals brings, so the crystal may be unstable against one.", "The hull is built from a list of measured and predicted phases of these elements, in the same method. Most of those were relaxed by a learned potential and then loosely by DFT, which in a few left the potential's cell as it was.", "In our tests the cohesive energies of 22 transition metals missed by 0.4 eV per atom on average, and a compound carries its elements' errors in proportion.", "A label such as O1 counts that element's sites, in the structure's order.", "The formation energy is relative to fcc Sr (ferromagnetic in r²SCAN, unlike the real metal; the moments lower that metal by about 8 meV per Sr atom), hcp Y (ferromagnetic in r²SCAN, unlike the real metal; the moments lower that metal by about 40 meV per Y atom) and O₂ molecules.", "The gap in r²SCAN is typically 20 to 30% too narrow, by our tests."], "structure": {"cell": {"a": 3.363, "b": 11.15, "c": 11.096}, "sites": [["Sr", "4c", 0, 0.1128, 0.25], ["Y", "8f", 0, 0.3669, 0.0727], ["O", "4a", 0, 0, 0], ["O", "4c", 0, 0.4545, 0.25], ["O", "8f", 0, 0.2645, 0.6087]], "relaxed_in": "r²SCAN", "before_relaxation": {"source": "a calculated one from the Alexandria database", "space_group": "Cmcm", "cell": {"a": 3.395, "b": 11.254, "c": 11.194}, "sites": [["Sr", "4c", 0, 0.1116, 0.25], ["Y", "8f", 0, 0.3669, 0.0729], ["O", "4a", 0, 0, 0], ["O", "4c", 0, 0.4549, 0.25], ["O", "8f", 0, 0.264, 0.6089]]}}, "values": {"formation_energy_eV_per_atom": -3.594, "energy_above_hull_meV_per_atom": 32, "cohesive_energy_eV_per_atom": 6.65, "band_gap_eV": 3.68, "gap_is_direct": false, "least_direct_gap_eV": 3.72, "density_g_per_cm3": 5.26, "volume_Å3_per_atom": 14.86, "magnetic_order": "none", "dimensions_of_bonding": 3, "is_polar": false, "nearest_neighbours_Å": {"Y–O": 2.2, "Sr–O": 2.44}, "neighbours": {"Sr": "8 O (2 at 2.44, 4 at 2.68 and 2 at 3.05 Å)", "Y": "6 O at 2.20 to 2.38 Å [YO₆ octahedron, angles 80 to 97°]", "O1": "4 Y at 2.38 Å and 2 Sr at 3.05 Å", "O2": "2 Y at 2.20 Å (127° apart) and 2 Sr at 2.44 Å", "O3": "3 Y (2 at 2.27 and 1 at 2.31 Å) and 2 Sr at 2.68 Å"}, "shortest_distances_of_other_pairs_Å": {"Sr–Sr": 3.36, "Y–Y": 3.36, "Sr–Y": 3.45}, "lowest_mixture_of_other_formulas": [{"formula": "Y2O3", "space_group": "Ia-3", "share_of_atoms": 0.714, "formation_energy_eV_per_atom": -3.871, "structure_is_from": "the Materials Project"}, {"formula": "SrO", "space_group": "Fm-3m", "share_of_atoms": 0.286, "formation_energy_eV_per_atom": -2.976, "structure_is_from": "the Materials Project"}], "energy_above_that_mixture_meV_per_atom": 22}, "measured": ["Measured on SrY2O4 (Pnma): band gap 6.1 eV (vacuum-ultraviolet reflectance).", "Measured on SrY2O4 (Pnma): density 5.28 g/cm³ (polycrystal, 298 K, 98.8% dense, geometric measurement).", "Measured on SrY2O4 (Pnma): volume 14.58 Å³/atom (diffraction)."], "notes_on_the_results": {"notes": ["Through its 8 O, Sr shares faces with 2 Sr, edges with 10 Y, and corners with 2 Sr and 4 Y. Through its 6 O, Y shares edges with 5 Sr and 5 Y, and corners with 2 Sr and 3 Y (Y–O–Y 127 to 180°).", "The crystal lies 32 meV per atom above another structure of this formula, a measured one (COD 2002282) in space group Pnma. That structure has a formation energy of −3.626 eV per atom and 14.6 Å³ per atom, and is listed with 28 atoms in its primitive cell. On its own mesh of k-points, that structure's gap is 4.3 eV in r²SCAN.", "No moments survive from a start with parallel spins.", "The band gap is indirect, from Γ to the zone-boundary point k = (0, 1, 0). The least direct gap lies at the zone-boundary point k = (0, 1, 0). Here k is in the reciprocal axes of the conventional cell."]}, "run_times": {"relaxation_and_ground_state": ["The learned potential PET-MAD, first guess at the structure, which DFT may not use (14 atoms): 12 s on 4 vCPUs (Intel Xeon).", "r²SCAN single point, 2 runs (14 atoms): 10 s (48 k-points, spin-polarised) and 12 s (192 k-points) on 4 vCPUs (AMD EPYC).", "r²SCAN relaxation (14 atoms, 48 k-points, 5 steps): 14 s on 4 vCPUs (AMD EPYC).", "r²SCAN single point with band energies, 2 runs (14 atoms, 48 k-points): 8 s (bands at 16 k-points) and 14 s (bands at 70 k-points) on 4 vCPUs (AMD EPYC).", "Together these used 4.7 vCPU-minutes."]}}